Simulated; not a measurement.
{"formula": "KTl2In3F12", "space_group": "R-3m", "property": "electric field gradients and quadrupole couplings", "method": {"name": "r²SCAN", "program": "dft", "known_error": "In our tests on 74 crystals, 83 quadrupole couplings of various elements lay typically 10% from the measured ones, and within 25% four times in five, though small ones can be far off."}, "notes": ["The gradients are for atoms at rest. Vzz is the tensor's principal value of largest size. A coupling is the size of eQVzz/h, for the isotope's tabulated quadrupole moment Q (Stone, IAEA, INDC(NDS)-0833, 2021). A site's number counts its element's sites in the structure's order.", "Spin–orbit coupling is left out, which can move the gradients at and beside Tl and In. In our tests it moved some heavy elements' by next to nothing, and Bi's in Bi₂Se₃ by over half.", "We haven't compared a gradient at Tl with measurement, so the known error doesn't cover it.", "The remaining notes are on the crystal's structure and ground state.", "Without spin–orbit coupling, the gap in r²SCAN of a halide of Tl or Pb is typically about 10% too narrow."], "values": {"sites": {"K": {"Vzz_1e21_V_per_m2": 2.04, "asymmetry": 0.0, "isotope": "39K", "quadrupole_coupling_size_MHz": 2.97, "highest_NQR_line_MHz": 1.48}, "Tl": {"Vzz_1e21_V_per_m2": -11.1, "asymmetry": 0.0}, "In": {"Vzz_1e21_V_per_m2": -10.7, "asymmetry": 0.17, "Vzz_axis": "towards a neighbouring F", "isotope": "115In", "quadrupole_coupling_size_MHz": 200, "highest_NQR_line_MHz": 33.3}, "F1": {"Vzz_1e21_V_per_m2": 9.96, "asymmetry": 0.23}, "F2": {"Vzz_1e21_V_per_m2": 9.84, "asymmetry": 0.19}}}, "structure": {"cell": {"a": 7.956, "c": 17.732}, "sites": [["K", "3a", 0, 0, 0], ["Tl", "6c", 0, 0, 0.3731], ["In", "9d", 0.5, 0, 0.5], ["F", "18h", 0.1234, 0.8766, 0.1437], ["F", "18h", 0.1384, 0.8616, 0.7213]], "relaxed_in": "r²SCAN", "starting_structure": "a calculated one from the Alexandria database"}, "ground_state": {"method": "r²SCAN", "program": "dft", "energy_above_hull_meV_per_atom": 19, "magnetic_order": "none"}, "notes_on_the_results": {"notes": ["By Löwdin's projections, In's p orbital along the axis of Vzz holds 0.34 electrons, and the two across it 0.32 each on average. These counts move charge from anions to cations, so they compare only between sites with like neighbours, and to about 0.03 electron. In our tests an imbalance of under 0.2 electron followed the gradient poorly."]}, "run_times": {"this_property": ["r²SCAN single point with electric field gradients (18 atoms, 5×5×5 k-mesh): 14 s on 4 vCPUs (Intel Xeon).", "r²SCAN single point (18 atoms, 5×5×5 k-mesh): 21 s on 4 vCPUs (Intel Xeon).", "Together these used 2.3 vCPU-minutes."]}}